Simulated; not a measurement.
{"formula": "C8H9NO3", "space_group": "P-1", "property": "orbital make-up of the electronic states", "method": {"name": "r²SCAN+rVV10, with Löwdin's projections of the states", "program": "our DFT code", "known_error": "In our tests on 61 crystals, our DFT code and VASP agreed within 0.05 eV on a centre and 1 point on a share nine times in ten, but another choice of orbitals often changes a share by 10 to 60% of itself, and typically moves a centre by 0.1 eV, or by 0.3 for an early metal's d and 0.7 for a metal's p."}, "notes": ["Our DFT code projects the states on free atoms' orbitals, made orthogonal by Löwdin's method, and our own script averages over energy, so counts and shares are approximate.", "A shell's centre is the mean energy of the middle 80% of its filled states, over all its element's atoms, and its marks are the means around their 10% and 90% points. Its count includes its share of the bonds, so a formally empty shell has one too.", "Energies are from the valence-band top, and states are counted down to −12 eV. A shell may have gaps between its marks, so its centre is a mean and needn't be a level. Weight in a distant band can pull a mark far out, and the centre too.", "The shares of the highest filled and the lowest empty state are means over any states that are degenerate with them. Those within 0.3 eV can differ, since a flatter band nearby can outweigh that state.", "The rest of the states lies in shells that aren't named, such as most elements' outer s, or in no orbital, as between the atoms.", "The remaining notes are on the crystal's structure and ground state.", "In a crystal of molecules, the gap in r²SCAN+rVV10 was typically 35 to 45% narrower than by G₀W₀ in our tests."], "caution": "Some of these results are doubtful; see the notes after them.", "values": {"filled_shells": {"C 2p": {"electrons_per_atom": 2.6, "centre_eV": -5.51, "lower_mark_eV": -9.7, "upper_mark_eV": -2.0}, "H 1s": {"electrons_per_atom": 0.6, "centre_eV": -5.72, "lower_mark_eV": -10.0, "upper_mark_eV": -3.7}, "O 2p": {"electrons_per_atom": 4.5, "centre_eV": -4.26, "lower_mark_eV": -8.7, "upper_mark_eV": -1.1}, "N 2p": {"electrons_per_atom": 3.7, "centre_eV": -6.14, "lower_mark_eV": -10.3, "upper_mark_eV": -1.0}}, "shares_within_0.3_eV_of_the_valence_band_top_percent": {"C 2p": 59, "O 2p": 21, "N 2p": 16, "H 1s": 3, "the rest": 2}, "shares_within_0.3_eV_of_the_conduction_band_bottom_percent": {"C 2p": 73, "O 2p": 19, "H 1s": 4, "N 2p": 1, "the rest": 4}, "shares_of_the_highest_filled_state_percent": {"C 2p": 53, "O 2p": 23, "N 2p": 20, "H 1s": 2, "the rest": 2}, "shares_of_the_lowest_empty_state_percent": {"C 2p": 75, "O 2p": 16, "H 1s": 4, "the rest": 4}}, "structure": {"cell": {"a": 6.997, "b": 7.274, "c": 7.712, "alpha": 98.72, "beta": 97.81, "gamma": 109.29}, "sites": [["C", "2i", 0.0125, 0.2206, 0.2695], ["C", "2i", 0.0377, 0.7174, 0.8813], ["C", "2i", 0.0809, 0.2836, 0.9842], ["C", "2i", 0.0894, 0.7813, 0.575], ["C", "2i", 0.246, 0.222, 1.0052], ["C", "2i", 0.2912, 0.1449, 0.1611], ["C", "2i", 0.4128, 0.3367, 0.7612], ["C", "2i", 0.437, 0.6953, 0.3507], ["H", "2i", 0.0171, 0.3266, 0.5418], ["H", "2i", 0.042, 0.3328, 0.8634], ["H", "2i", 0.1343, 0.9276, 0.5396], ["H", "2i", 0.1685, 0.669, 0.8946], ["H", "2i", 0.2261, 0.7435, 0.6073], ["H", "2i", 0.3831, 0.5697, 0.415], ["H", "2i", 0.3075, 0.7174, 0.2725], ["H", "2i", 0.4582, 0.1277, 0.8964], ["H", "2i", 0.4849, 0.1706, 0.5441], ["O", "2i", 0.1725, 0.1534, 0.2883], ["O", "2i", 0.3277, 0.4574, 0.7416], ["O", "2i", 0.4221, 0.0703, 0.1886], ["N", "2i", 0.3757, 0.2188, 0.8843]], "relaxed_in": "r²SCAN+rVV10", "starting_structure": "a measured one from the Crystallography Open Database"}, "ground_state": {"method": "r²SCAN+rVV10", "program": "our DFT code", "energy_above_hull_meV_per_atom": 186, "magnetic_order": "none"}, "notes_on_the_results": {"notes": ["What a shell has below the lowest energy that is counted, as in the 2s bands of N, O and F, is left out, so its count can be short. That limit may run through a band here, so the marks and centres of N 2p may depend on it.", "The remaining notes are on the crystal's structure and ground state.", "Its volume ends 6% smaller than in the measured structure from which it began. The calculation leaves out thermal and zero-point expansion."]}, "run_times": {"this_property": ["Our DFT code, r²SCAN+rVV10 single point with density of states (42 atoms, 4×4×4 k-mesh, 648-point k-mesh for the density of states): 3.7 min on 16 vCPUs (Intel Xeon)."]}}